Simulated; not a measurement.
{"formula": "Sc6AuAl5", "space_group": "Cmmm", "property": "electric field gradients and quadrupole couplings", "method": {"name": "r²SCAN", "program": "dft", "known_error": "These runs use's own PAW data, which differ from the ground state's."}, "notes": ["The gradients are for atoms at rest. Vzz is the tensor's principal value of largest size. A coupling is the size of eQVzz/h, for the isotope's tabulated quadrupole moment Q (Stone, IAEA, INDC(NDS)-0833, 2021). A site's number counts its element's sites in the structure's order.", "Spin–orbit coupling is left out, which can move the gradients at and beside Au. In our tests it moved some heavy elements' by next to nothing, and Bi's in Bi₂Se₃ by over half."], "caution": "Some of these results are doubtful; see the notes after them.", "structure": {"cell": {"a": 4.704, "b": 14.138, "c": 6.994}, "sites": [["Sc", "4k", 0, 0, 0.2486], ["Sc", "8n", 0, 0.3349, 0.2503], ["Au", "2b", 0.5, 0, 0], ["Al", "2c", 0.5, 0, 0.5], ["Al", "4i", 0, 0.1693, 0], ["Al", "4j", 0, 0.1681, 0.5]], "relaxed_in": "r²SCAN", "starting_structure": "a calculated one from the Alexandria database"}, "values": {"sites": {"Sc1": {"Vzz_1e21_V_per_m2": -1.31, "asymmetry": 0.34, "isotope": "45Sc", "quadrupole_coupling_size_MHz": 6.94, "highest_NQR_line_MHz": 1.47}, "Sc2": {"Vzz_1e21_V_per_m2": -0.86, "asymmetry": 0.26, "isotope": "45Sc", "quadrupole_coupling_size_MHz": 4.58, "highest_NQR_line_MHz": 0.975}, "Au": {"Vzz_1e21_V_per_m2": -2.05, "asymmetry": 0.44, "Vzz_axis": "along a", "isotope": "197Au", "quadrupole_coupling_size_MHz": 27.1, "highest_NQR_line_MHz": 14.0}, "Al1": {"Vzz_1e21_V_per_m2": -1.28, "asymmetry": 0.09, "isotope": "27Al", "quadrupole_coupling_size_MHz": 4.52, "highest_NQR_line_MHz": 1.35}, "Al2": {"Vzz_1e21_V_per_m2": 0.14, "asymmetry": 0.8, "isotope": "27Al", "quadrupole_coupling_size_MHz": 0.513, "highest_NQR_line_MHz": 0.14}, "Al3": {"Vzz_1e21_V_per_m2": -0.2, "asymmetry": 0.59, "isotope": "27Al", "quadrupole_coupling_size_MHz": 0.717, "highest_NQR_line_MHz": 0.203}}}, "ground_state": {"method": "r²SCAN", "program": "dft", "energy_above_hull_meV_per_atom": 41, "magnetic_order": "none"}, "notes_on_the_results": {"notes": ["At Au, a coarser mesh of k-points changes the gradient by 17%.", "By Löwdin's projections in the DFT code, Au's d orbitals hold 9.57 electrons, and dxy + dx²−y² − (dxz + dyz)/2 − dz² is +0.01, with z along the axis of Vzz. These counts move charge from anions to cations, so they compare only between sites with like neighbours, and to about 0.03 electron. A positive imbalance makes Vzz more positive, but uneven p orbitals, which aren't counted, often outweigh it.", "The gradient at Au is less sure than the known error says. Those of linear gold(I) were 11 to 38% too small, and those of square-planar gold(III) up to 1.9 mm/s off, most of all where the measured one is near zero.", "At Sc1, Sc2, Al1, Al2 and Al3, a coarser mesh of k-points may change the gradient by up to a quarter, or by 0.04 × 10²¹ V/m² where it is small.", "Where the asymmetry is near 1, Vzz's sign and axis say little."]}, "run_times": {"this_property": ["r²SCAN single point with electric field gradients (12 atoms, 900 k-points): 54 s on 4 vCPUs (Intel Xeon).", "r²SCAN single point with electric field gradients on a coarser k-mesh as a check (12 atoms, 384 k-points): 42 s on 4 vCPUs (Intel Xeon).", "r²SCAN single point (12 atoms, 384 k-points): 12 s on 16 vCPUs (AMD EPYC).", "Together these used 9.6 vCPU-minutes."]}}